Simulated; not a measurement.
{"series": "Crystals in I4/mmm with 2+2 Ga and 1 X in the primitive cell: Hall coefficients", "what_changes": "the element X, and at times its site or the structure's type", "about": "These values are gathered from the members' own records, and the series may have further members that aren't given here. A pair of members is compared in the methods that have both. The methods disagree on it if two put it in opposite orders, each by more than any stated margin, and it's otherwise too close to tell if one is within that margin. Signs are counted likewise. A percentage is null where the mean size is within the margin. Agreement between methods doesn't show that they're right.", "quantities": [{"quantity": "the mean weak-field Hall coefficient at 295 K, for equal mean free paths, in 1e-10 m³/C", "methods_and_checks": ["Plane-wave PAW DFT, on perfect crystals at zero pressure, some of which may really be disordered, or stable only at another pressure or temperature. The main method is r²SCAN. Every method takes the main one's 0 K lattice. The transport is semiclassical, and the scattering isn't calculated: all states are assumed to have equal paths. The mean is a third of the Hall tensor's trace, and is negative for electrons. Our Hall coefficients missed their lab check, which was fixed beforehand for equal paths. In 15 nonmagnetic compounds at room temperature, two of them silicides and none an aluminide, the main method's differed from the measured ones by a median 59%, with one sign wrong, and 5 of 14 elements' signs were wrong too. For equal times the compounds' differed by 57%, with no sign wrong. With the phonons' own scattering they differed by 39%, with no sign wrong, in the 14 that gave a value. Most of the measurements are of films or were read off figures, and three doubtful ones were left out. Other studies of three of our worst misses, which we looked for only afterwards, differ from those used by up to tenfold and lie nearer to ours, so these figures may overstate our errors up to twofold."], "members": [{"member": "CaGa4 (I4/mmm)", "note": "In r²SCAN its ρλ differs 3.1-fold between directions, so a polycrystal's Hall coefficient can lie far from this mean.", "r²SCAN": 5.32, "PBEsol": 1.72, "LAK": 5.16, "HSE06": 5.05, "r²SCAN with spin–orbit coupling": 5.39}, {"member": "BaGa4 (I4/mmm)", "note": "The mean Hall coefficient's sign depends on the scattering: r²SCAN's for equal paths is the opposite of that for equal times, and so may be wrong. In r²SCAN its bands' parts of the mean Hall coefficient for equal paths nearly cancel, so unequal scattering could change even its sign.", "r²SCAN": -1.36, "PBEsol": -2.0, "LAK": -0.336, "HSE06": -1.24, "r²SCAN with spin–orbit coupling": -1.67}], "agreement": {"margin": 0.05, "all methods": {"on_each_member's_sign": {"agree": 2, "disagree": 0}, "on_each_pair's_order": {"agree": 1, "disagree": 0}}, "PBEsol against r²SCAN": {"on_each_member's_sign": {"agree": 2, "disagree": 0}, "on_each_pair's_order": {"agree": 1, "disagree": 0}, "mean_difference": -2.12, "mean_absolute_difference_as_percent_of_the_mean_size": 63.5, "mean_absolute_difference_in_changes_between_members_as_percent_of_their_mean_size": 44.3}, "LAK against r²SCAN": {"on_each_member's_sign": {"agree": 2, "disagree": 0}, "on_each_pair's_order": {"agree": 1, "disagree": 0}, "mean_difference": 0.432, "mean_absolute_difference_as_percent_of_the_mean_size": 17.7, "mean_absolute_difference_in_changes_between_members_as_percent_of_their_mean_size": 17.7}, "HSE06 against r²SCAN": {"on_each_member's_sign": {"agree": 2, "disagree": 0}, "on_each_pair's_order": {"agree": 1, "disagree": 0}, "mean_difference": -0.075, "mean_absolute_difference_as_percent_of_the_mean_size": 5.8, "mean_absolute_difference_in_changes_between_members_as_percent_of_their_mean_size": 5.8}, "r²SCAN with spin–orbit coupling against r²SCAN": {"on_each_member's_sign": {"agree": 2, "disagree": 0}, "on_each_pair's_order": {"agree": 1, "disagree": 0}, "mean_difference": -0.12, "mean_absolute_difference_as_percent_of_the_mean_size": 5.7, "mean_absolute_difference_in_changes_between_members_as_percent_of_their_mean_size": 5.7}}}, {"quantity": "the mean weak-field Hall coefficient at 295 K, for equal relaxation times, in 1e-10 m³/C", "methods_and_checks": ["Plane-wave PAW DFT, on perfect crystals at zero pressure, some of which may really be disordered, or stable only at another pressure or temperature. The main method is r²SCAN. Every method takes the main one's 0 K lattice. The transport is semiclassical, and the scattering isn't calculated: all states are assumed to have equal times. The mean is a third of the Hall tensor's trace, and is negative for electrons. Our Hall coefficients missed their lab check, which was fixed beforehand for equal paths. In 15 nonmagnetic compounds at room temperature, two of them silicides and none an aluminide, the main method's differed from the measured ones by a median 59%, with one sign wrong, and 5 of 14 elements' signs were wrong too. For equal times the compounds' differed by 57%, with no sign wrong. With the phonons' own scattering they differed by 39%, with no sign wrong, in the 14 that gave a value. Most of the measurements are of films or were read off figures, and three doubtful ones were left out. Other studies of three of our worst misses, which we looked for only afterwards, differ from those used by up to tenfold and lie nearer to ours, so these figures may overstate our errors up to twofold."], "members": [{"member": "CaGa4 (I4/mmm)", "note": "In r²SCAN its ρλ differs 3.1-fold between directions, so a polycrystal's Hall coefficient can lie far from this mean.", "r²SCAN": 2.77, "PBEsol": 1.42, "LAK": 3.08, "HSE06": 2.97, "r²SCAN with spin–orbit coupling": 2.88}, {"member": "BaGa4 (I4/mmm)", "note": "The mean Hall coefficient's sign depends on the scattering: r²SCAN's for equal paths is the opposite of that for equal times, and so may be wrong. In r²SCAN its bands' parts of the mean Hall coefficient for equal paths nearly cancel, so unequal scattering could change even its sign.", "r²SCAN": 2.17, "PBEsol": 1.79, "LAK": 2.29, "HSE06": 1.8, "r²SCAN with spin–orbit coupling": 1.87}], "agreement": {"margin": 0.05, "all methods": {"on_each_member's_sign": {"agree": 2, "disagree": 0}, "on_each_pair's_order": {"agree": 0, "disagree": 1}}, "PBEsol against r²SCAN": {"on_each_member's_sign": {"agree": 2, "disagree": 0}, "on_each_pair's_order": {"agree": 0, "disagree": 1}, "mean_difference": -0.865, "mean_absolute_difference_as_percent_of_the_mean_size": 35.0, "mean_absolute_difference_in_changes_between_members_as_percent_of_their_mean_size": 161.7}, "LAK against r²SCAN": {"on_each_member's_sign": {"agree": 2, "disagree": 0}, "on_each_pair's_order": {"agree": 1, "disagree": 0}, "mean_difference": 0.215, "mean_absolute_difference_as_percent_of_the_mean_size": 8.7, "mean_absolute_difference_in_changes_between_members_as_percent_of_their_mean_size": 31.7}, "HSE06 against r²SCAN": {"on_each_member's_sign": {"agree": 2, "disagree": 0}, "on_each_pair's_order": {"agree": 1, "disagree": 0}, "mean_difference": -0.085, "mean_absolute_difference_as_percent_of_the_mean_size": 11.5, "mean_absolute_difference_in_changes_between_members_as_percent_of_their_mean_size": 95.0}, "r²SCAN with spin–orbit coupling against r²SCAN": {"on_each_member's_sign": {"agree": 2, "disagree": 0}, "on_each_pair's_order": {"agree": 1, "disagree": 0}, "mean_difference": -0.095, "mean_absolute_difference_as_percent_of_the_mean_size": 8.3, "mean_absolute_difference_in_changes_between_members_as_percent_of_their_mean_size": 68.3}}}, {"quantity": "the transverse magnetoresistance at 295 K, in 10 T and for a path of 10 nm, in %", "methods_and_checks": ["Plane-wave PAW DFT, on perfect crystals at zero pressure, some of which may really be disordered, or stable only at another pressure or temperature. The main method is r²SCAN. Every method takes the main one's 0 K lattice. The transport is semiclassical, and the scattering isn't calculated: all states are assumed to have equal paths. It's a mean over three axes at right angles, and has no lab check."], "members": [{"member": "CaGa4 (I4/mmm)", "r²SCAN": 4.2, "PBEsol": 4.7, "LAK": 3.9, "HSE06": 4.2, "r²SCAN with spin–orbit coupling": 4.2}, {"member": "BaGa4 (I4/mmm)", "r²SCAN": 4.9, "PBEsol": 4.6, "LAK": 4.9, "HSE06": 5.3, "r²SCAN with spin–orbit coupling": 4.6}], "agreement": {"margin": 0.01, "all methods": {"on_each_member's_sign": {"agree": 2, "disagree": 0}, "on_each_pair's_order": {"agree": 0, "disagree": 1}}, "PBEsol against r²SCAN": {"on_each_member's_sign": {"agree": 2, "disagree": 0}, "on_each_pair's_order": {"agree": 0, "disagree": 1}, "mean_difference": 0.1, "mean_absolute_difference_as_percent_of_the_mean_size": 8.8, "mean_absolute_difference_in_changes_between_members_as_percent_of_their_mean_size": 114.3}, "LAK against r²SCAN": {"on_each_member's_sign": {"agree": 2, "disagree": 0}, "on_each_pair's_order": {"agree": 1, "disagree": 0}, "mean_difference": -0.15, "mean_absolute_difference_as_percent_of_the_mean_size": 3.3, "mean_absolute_difference_in_changes_between_members_as_percent_of_their_mean_size": 42.9}, "HSE06 against r²SCAN": {"on_each_member's_sign": {"agree": 2, "disagree": 0}, "on_each_pair's_order": {"agree": 1, "disagree": 0}, "mean_difference": 0.2, "mean_absolute_difference_as_percent_of_the_mean_size": 4.4, "mean_absolute_difference_in_changes_between_members_as_percent_of_their_mean_size": 57.1}, "r²SCAN with spin–orbit coupling against r²SCAN": {"on_each_member's_sign": {"agree": 2, "disagree": 0}, "on_each_pair's_order": {"agree": 1, "disagree": 0}, "mean_difference": -0.15, "mean_absolute_difference_as_percent_of_the_mean_size": 3.3, "mean_absolute_difference_in_changes_between_members_as_percent_of_their_mean_size": 42.9}}}]}